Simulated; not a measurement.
{"formula": "LiLa2Al3", "space_group": "R-3m", "property": "plasma frequency and Fermi velocity", "method": {"name": "r²SCAN", "program": "The DFT code and BoltzTraP2 26.3.1", "known_error": "In our tests on 28 metals, its plasma frequencies missed the measured ones by 13% in the median and were mostly too high, most of all in the magnets Fe and FeSn, at 1.7 and 2.6 times the measured."}, "notes": ["BoltzTraP2 interpolated the bands from 417 irreducible k-points. The sums over the Fermi surface are at 300 K, without spin–orbit coupling. The plasma frequency is Drude's, unscreened. All electrons are taken to have one mean free path λ, which isn't calculated. Correlations that make electrons heavier are left out."], "structure": {"cell": {"a": 5.794, "c": 14.043}, "sites": [["Li", "3a", 0, 0, 0], ["La", "6c", 0, 0, 0.3829], ["Al", "9d", 0.5, 0, 0.5]], "relaxed_in": "r²SCAN", "starting_structure": "a calculated one from the Alexandria database"}, "values": {"plasma_frequency_eV": 4.12, "rms_fermi_velocity_1e5_m_per_s": 5.42, "resistivity_times_mean_free_path_1e-16_ohm_m2": 16.9, "lowest_plasma_frequency_eV": 2.91, "highest_plasma_frequency_eV": 4.6, "resistivity_times_mean_free_path_along_best_axis_1e-16_ohm_m2": 14.2, "resistivity_times_mean_free_path_along_worst_axis_1e-16_ohm_m2": 27.4}, "ground_state": {"method": "r²SCAN", "program": "dft", "energy_above_hull_meV_per_atom": 8, "magnetic_order": "none"}, "notes_on_the_results": {"notes": ["The plasma frequency is 4.60 eV in the ab plane and 2.91 along c, with a root mean square of 4.12. On their own k-mesh, these sums have 0.50 states per eV and atom at the Fermi level.", "The resistivity times λ is 14.2 × 10⁻¹⁶ Ω m² in the ab plane and 27.4 along c, with a harmonic mean of 16.9."]}, "run_times": {"this_property": ["r²SCAN single point with band energies, 2 runs (6 atoms, 7×7×7 k-mesh): 10 s (bands at 65 k-points) and 12 s (bands at 189 k-points) on 4 vCPUs (Intel Xeon).", "r²SCAN single point with band energies, 3 runs (6 atoms, 7×7×7 k-mesh): from 6 s (bands at 417 k-points) to 8 s (bands at 320 k-points) on 16 vCPUs (Intel Xeon), summing to 21 s.", "BoltzTraP2, band interpolation and Boltzmann transport, 3 runs (6 atoms, 4 bands): from 6 s (65 irreducible k-points) to 12 s (417 irreducible k-points) on 4 vCPUs (Intel Xeon), summing to 24 s.", "Together these used 8.7 vCPU-minutes."]}}